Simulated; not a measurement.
{"formula": "CuCdGaS3", "space_group": "Cm", "property": "elastic stiffness", "method": {"name": "r²SCAN, from the stresses under strains of about 1% with the atoms relaxed, at 0 K", "program": "dft", "known_error": "In our tests of r²SCAN on semiconductors and insulators without moments, the bulk modulus was typically 6% from the measured one (167 crystals), and the shear modulus 4%, mostly too high (57)."}, "notes": ["The constants are the independent ones, in Voigt's notation, with x along a and y in the plane of a and b.", "The first three moduli are a polycrystal's, as Hill's means of Reuss's and Voigt's bounds, and they give the sound speeds and the Debye temperature. The hydrostatic bulk modulus is a single crystal's, in the limit of zero pressure. The minimum conductivity is Cahill's estimate of what vibrations alone would carry in the same solid fully disordered, at high temperature, and isn't the crystal's.", "An elastically stable crystal can still have unstable vibrations.", "The remaining notes are on the crystal's structure and ground state.", "r²SCAN puts Cu's and Ag's filled d levels too high, so such a compound's gap is typically 0.6 to 1.1 eV too narrow, and can close."], "structure": {"cell": {"a": 12.859, "b": 3.847, "c": 5.548, "beta": 115.39}, "sites": [["Cu", "2a", 0, 0, 0], ["Cd", "2a", 0.3315, 0, 0.3166], ["Ga", "2a", 0.6579, 0, 0.6318], ["S", "2a", 0.1497, 0, 0.87], ["S", "2a", 0.5075, 0, 0.2279], ["S", "2a", 0.8307, 0, 0.6121]], "relaxed_in": "r²SCAN", "starting_structure": "a calculated one, made by putting other elements into a structure from the Materials Project or the Crystallography Open Database and relaxing it with the learned potential PET-OMat"}, "values": {"bulk_modulus_GPa": 74.3, "shear_modulus_GPa": 27.7, "young_modulus_GPa": 74.0, "poisson_ratio": 0.33, "elastically_stable": true, "elastic_constants_GPa": {"C11": 125, "C12": 43.3, "C13": 57.1, "C22": 117, "C23": 56.4, "C33": 114, "C44": 35.3, "C55": 31.5, "C66": 18.4, "C15": -3.5, "C25": -8.9, "C35": 14.1, "C46": -7.7}, "density_g_per_cm3": 4.58, "hydrostatic_bulk_modulus_GPa": 74.2, "bulk_modulus_bounds_GPa": [74.2, 74.4], "shear_modulus_bounds_GPa": [25.2, 30.3], "universal_anisotropy_index": 1.0, "bulk_over_shear_modulus": 2.68, "young_moduli_along_x_y_z_GPa": [91.7, 79.5, 63.4], "linear_compressibilities_along_x_y_z_per_TPa": [4.4, 4.93, 4.14], "longitudinal_sound_speed_km_per_s": 4.93, "transverse_sound_speed_km_per_s": 2.46, "mean_sound_speed_km_per_s": 2.76, "debye_temperature_K": 300, "minimum_lattice_thermal_conductivity_W_per_m_K": 0.73}, "ground_state": {"method": "r²SCAN", "program": "dft", "energy_above_hull_meV_per_atom": 28, "magnetic_order": "none"}, "run_times": {"this_property": ["r²SCAN relaxation in a fixed cell for the elastic constants, 9 runs (6 atoms, 432 k-points): from 12 s (3 steps) to 32 s (5 steps) on 16 vCPUs (AMD EPYC), summing to 3.2 min."]}}